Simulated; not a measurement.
{"formula": "Ho2Ni2In", "space_group": "P4/mbm", "property": "Bader charges", "method": {"name": "r²SCAN, with Bader's analysis of the density", "program": "our DFT code", "known_error": "In our tests on ten compounds of lanthanides with 4f in the core, our DFT code's charge on the lanthanide was 0.03 to 0.08 e higher than VASP's, and no other element's differed by more."}, "notes": ["A Bader charge is not an oxidation state: in a salt it's usually smaller, and in an alloy it also counts how the atoms share the space.", "Our own script averages the atoms' charges, and gives any maximum of the density on a bond between two like atoms of a non-metal or metalloid to those atoms.", "Electrons between the atoms, as in an electride, count as an atom's unless the density has a maximum there.", "The remaining notes are on the crystal's structure and ground state.", "A real form can lie above another if it is made at high pressure or temperature. DFT can also misrank two forms, as r²SCAN puts rutile above anatase, and hcp Co above bcc.", "Ho is calculated as trivalent, with its 4f electrons held in the core, so their moment and levels are left out. Its PAW file is pslibrary's, regenerated with an added f projector that was set by agreement with VASP."], "structure": {"cell": {"a": 7.324, "c": 3.596}, "sites": [["Ho", "4g", 0.1757, 0.6757, 0], ["Ni", "4h", 0.3811, 0.8811, 0.5], ["In", "2b", 0, 0, 0.5]], "relaxed_in": "r²SCAN", "starting_structure": "a calculated one from the Materials Project"}, "values": {"mean_charges_e": {"Ho": 1.43, "Ni": -1.1, "In": -0.67}, "mean_basin_volumes_Å3": {"Ho": 16.4, "Ni": 18.9, "In": 25.9}}, "ground_state": {"method": "r²SCAN", "program": "our DFT code", "energy_above_hull_meV_per_atom": 29, "magnetic_order_without_4f_moments": "none"}, "notes_on_the_results": {"notes": ["The remaining notes are on the crystal's structure and ground state.", "The crystal lies 29 meV per atom above another structure of this formula, one from the Materials Project in space group Cmmm."]}, "run_times": {"this_property": ["Our DFT code, r²SCAN single point with Bader charges (10 atoms, 448 k-points): 31 s on 4 vCPUs (AMD EPYC)."]}}